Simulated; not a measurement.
{"formula": "LaAuSi", "space_group": "P6_3/mmc", "property": "electric field gradients and quadrupole couplings", "method": {"name": "r²SCAN", "program": "dft", "known_error": "These runs use's own PAW data, which differ from the ground state's."}, "notes": ["The gradients are for atoms at rest. Vzz is the tensor's principal value of largest size. A coupling is the size of eQVzz/h, for the isotope's tabulated quadrupole moment Q (Stone, IAEA, INDC(NDS)-0833, 2021).", "Spin–orbit coupling is left out, which can move the gradients at and beside Au. In our tests it moved some heavy elements' by next to nothing, and Bi's in Bi₂Se₃ by over half."], "caution": "Some of these results are doubtful; see the notes after them.", "values": {"sites": {"La": {"Vzz_1e21_V_per_m2": -2.49, "asymmetry": 0.0, "isotope": "139La", "quadrupole_coupling_size_MHz": 12.4, "highest_NQR_line_MHz": 2.66}, "Au": {"Vzz_1e21_V_per_m2": 47.0, "asymmetry": 0.0, "Vzz_axis": "along c", "isotope": "197Au", "quadrupole_coupling_size_MHz": 622, "highest_NQR_line_MHz": 311}, "Si": {"Vzz_1e21_V_per_m2": -2.21, "asymmetry": 0.0}}}, "structure": {"cell": {"a": 4.372, "c": 8.481}, "sites": [["La", "2a", 0, 0, 0], ["Au", "2c", "1/3", "2/3", 0.25], ["Si", "2d", "1/3", "2/3", 0.75]], "relaxed_in": "r²SCAN", "starting_structure": "a calculated one, made by putting other elements into a structure from the Materials Project or the Crystallography Open Database and relaxing it with the learned potential PET-OMat"}, "ground_state": {"method": "r²SCAN", "program": "dft", "energy_above_hull_meV_per_atom": 0, "magnetic_order": "none"}, "notes_on_the_results": {"notes": ["By Löwdin's projections in the DFT code, Au's d orbitals hold 9.53 electrons, and dxy + dx²−y² − (dxz + dyz)/2 − dz² is −0.07, with z along the axis of Vzz. These counts move charge from anions to cations, so they compare only between sites with like neighbours, and to about 0.03 electron. A positive imbalance makes Vzz more positive, but uneven p orbitals, which aren't counted, often outweigh it.", "The gradient at Au is less sure than the known error says. Those of linear gold(I) were 11 to 38% too small, and those of square-planar gold(III) up to 1.9 mm/s off, most of all where the measured one is near zero.", "At La and Si, a coarser mesh of k-points may change the gradient by up to a quarter, or by 0.04 × 10²¹ V/m² where it is small."]}, "run_times": {"this_property": ["r²SCAN single point with electric field gradients (6 atoms, 3,610 k-points): 27 s on 4 vCPUs (Intel Xeon).", "r²SCAN single point with electric field gradients on a coarser k-mesh as a check (6 atoms, 1,800 k-points): 40 s on 4 vCPUs (Intel Xeon).", "r²SCAN single point (6 atoms, 726 k-points): 12 s on 4 vCPUs (AMD EPYC).", "Together these used 5.3 vCPU-minutes."]}}